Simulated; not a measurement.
{"subject": "A step of wet etching: the Si–O bond of Si(OSiH₃)₂(NH₂)–OSiH₃, attacked in water by HF, with 3 further water molecules", "context": "The cluster is a free molecule that stands for one site of silicon oxynitride, with no lattice to hold it. The etchant is met in dilute HF. Clusters and etchants are crossed systematically, so this needn't be a workable etch, and one step's rate isn't a film's etch rate.", "cluster_smiles": "N[Si:1](O[SiH3])(O[SiH3])[O:2][SiH3]", "etchant_smiles": "[FH:3]", "numbered_atoms": "1 is the centre, 2 leaves it, and 3 or an atom like it attacks. Protons on N, O, S and halogens are free to move, so the names are of the starting forms.", "total_charge": 0, "method": {"search": "A learned potential (OrbMol-v2), with a correction for the solvent that we fitted to DFT, searched at random for the complexes, intermediates and saddles, with protons passing directly or by way of the other molecules. It kept only paths on which the named etchant breaks the named bond, though a water may bind the centre too, and which leave the cluster's other bonds whole. So an attack by another of the molecules, on another bond or on a capping group may be faster. Most of that search ran on a quicker network that we taught to copy the potential, which then refined the lowest. All structures are closed shells, so no path by way of radicals, or of the solid's own electrons and holes, was searched.", "structures_and_vibrations": "B3LYP-D4 in PySCF, in a C-PCM continuum of water with SMD's radii (but at least 2 Å for metals), then converged the lowest candidates, followed each saddle downhill to both its ends by relaxations in short steps, and gave the vibrations, by differences of its forces. Its basis is def2-SVP on H to F, and def2-TZVP on heavier atoms without the main groups' f functions, with diffuse functions on N, chalcogens and halogens. Every structure, vibration and energy here is from DFT or beyond. ", "energies": "Final energies are single points by PySCF, in the def2-TZVPD basis with density fitting, in SMD's continuum of water at 25 °C, with SMD18's radii for Br and I and at least 2 Å for each metal. Elements past Kr have def2's scalar-relativistic core potentials, and there is no other relativity, no spin–orbit coupling and no counterpoise correction. The second continuum is C-PCM, with 1.2 times the van der Waals radii (1.32 Å for H, and at least 2.4 Å for metals) and no surface tensions. The values in a vacuum are on the same structures. There most ions with two or more negative charges don't bind their last electrons, which only the basis holds in. CCSD(T) is a composite estimate of its basis limit in a vacuum, with ωB97M-V's solvation energy added: Hartree–Fock in quadruple zeta, MP2's correlation extrapolated from triple and quadruple zeta (both by PySCF), and Psi4's DLPNO-CCSD(T) less its local MP2 in triple zeta, with its normal cut-offs, but for a tight one on pairs and looser ones on triples. The bases are jun-cc-pV(n+d)Z for H, B to F and Al to Cl, cc-pwCVnZ for the d block, and aug-cc-pwCVnZ less its highest diffuse shell for the heavier p block, with core potentials from Cu on. The d block's outer cores and the heavier p block's d shells are correlated, and other cores are frozen. On 14 small reactions of ours, the local approximation was 0.014 eV (0.6% of their mean size) from canonical CCSD(T) on average, and at most 0.04 eV (3%), and bound every complex a little too weakly.", "charges_and_bond_orders": "Charges, Wiberg's bond orders (both in intrinsic atomic orbitals) and frontier levels are ωB97M-V's in SMD. Atoms are numbered by their lines in that point's own structure, and angles are in degrees.", "free_energies": "A free energy adds to each method's energy the zero-point and thermal terms of a rigid rotor and harmonic oscillator, with Grimme's free-rotor entropy for soft modes, at 1 mol/L. Each state is the lowest arrangement that was found for it, with no symmetry number or entropy of conformers, so values are for one bond. Changes of conformer and of hydrogen bonds, the moves of protons away from an intermediate's centre or within the reactants' and products' complexes, and a metal's uptake of water are all taken to be fast.", "barriers_and_rates": "The barrier is the largest rise in free energy along the path, from the separate reactants, their complex, or any intermediate that is reached before that rise's top. B3LYP-D4, with estimated thermal terms, judges which minima off the path are so reached. But where such a minimum seemed deep enough to raise the barrier, and its way in lay within about 30 kJ/mol of that top, ωB97M-V at 25 °C settles it for all methods. Every method's barrier is along the path that is lowest by ωB97M-V, which needn't be its own lowest. Rates are Eyring's, with no tunnelling or recrossing. The continuum is that of pure water at 25 °C at every temperature, which is a rough stand-in for a hot or concentrated bath, and its own entropy is counted in the energy. Bringing molecules together costs a gas's entropy here, so a barrier from the separate reactants probably grows too fast with temperature, by roughly 15 kJ/mol in 100 K, and these rates give no reliable activation energy."}, "known_errors": "These calculations missed their check against measurements, in every method. On 31 measured rates of molecules in water, ωB97M-V's barriers are 13 kJ/mol (17%) off on average, which is over a hundredfold in rate. It orders 49 of 53 clearly different pairs of molecules' rates rightly, but its differences are about as far off as the measured ones are large. Against 19 etch rates of Si, Ge and their compounds, each taken as one site's barrier, it's 27 kJ/mol (30%) off, and orders only 16 of 21 clear pairs rightly, so it doesn't predict selectivities. Its 22 activation energies are 30 kJ/mol (51%) too low on average. No molecule tested an oxidation, fluoride's attack on Si, or any bond of Si or Ge but Si–O, and nothing tested HfO₂, ZrO₂, a low-k film or any III–V compound but AlN. For Si–O bonds, ωB97M-V's barriers are 13 kJ/mol (19%) too high on average for four methylsiloxanes with H₃O⁺ and OH⁻, but 30 (30%) too low against six etch rates of silica. In our own tests, three new searches in place of the one, with an earlier and less thorough way of following them up, moved 102 barriers by 4 kJ/mol (6%) on average, 13 of them by over 10, and by at most 26. Converging and vibrating the structures again in a triple-zeta basis on every atom moved 21 smaller cases' barriers by 1.2 kJ/mol (1.4%) on average, and by at most 4. The forces leave out the grid's response. Adding it, on a finer grid, moved 34 structures' free energies by 0.3 kJ/mol on average (0.4% of a typical barrier), and by at most 3.", "separate_reactants": {"about": "The zero of every level is the cluster alone at 1 mol/L, and the etchant together with its waters at 1 mol/L, each in the continuum.", "cluster": {"centre": "Si2", "centre's_charge": 1.9, "centre's_neighbours": [{"atoms": "Si2–O7", "group": "O(Si), which leaves", "length_ang": 1.636, "bond_order": 0.7, "charge": -1.02, "hydrogen_bonds_accepted": 0}, {"atoms": "Si2–N1", "group": "NH₂", "length_ang": 1.692, "bond_order": 0.84, "charge": -1.06, "hydrogen_bonds_accepted": 0, "angle_from_the_leaving_atom": 115}, {"atoms": "Si2–O3", "group": "O(Si)", "length_ang": 1.628, "bond_order": 0.72, "charge": -1.01, "hydrogen_bonds_accepted": 0, "angle_from_the_leaving_atom": 108}, {"atoms": "Si2–O5", "group": "O(Si)", "length_ang": 1.629, "bond_order": 0.72, "charge": -1.01, "hydrogen_bonds_accepted": 0, "angle_from_the_leaving_atom": 108}], "highest_filled_eV": -10.132, "lowest_empty_eV": 0.751}, "etchant_with_its_waters": {"molecules": "HF + 3 H₂O", "highest_filled_eV": -11.694}}, "mechanism": "associative: the centre takes a new group, and the bond breaks afterwards", "lowest_path_found": [{"point": "the reactants' complex", "molecules": "Si₄H₁₂NO₃⁺ + F⁻ + 3 H₂O", "free_energy_at_25_C_kJ_per_mol": {"ωB97M-V": 22.7, "PBE0-D3(BJ)": 17.1, "r²SCAN-D4": 16.4, "LC-ωPBE-D3(BJ)": 17.4, "ωB97M-V in C-PCM": 31.1}, "energy_without_thermal_terms_by_ωB97M-V_kJ_per_mol": -38.8, "centre": "Si2", "centre's_charge": 1.95, "centre's_neighbours": [{"atoms": "Si2–O7", "group": "O(Si), which leaves", "length_ang": 1.6, "bond_order": 0.78, "charge": -1.0, "hydrogen_bonds_accepted": 0}, {"atoms": "Si2–N1", "group": "NH₃", "length_ang": 1.787, "bond_order": 0.6, "charge": -0.84, "hydrogen_bonds_accepted": 0, "angle_from_the_leaving_atom": 107}, {"atoms": "Si2–O3", "group": "O(Si)", "length_ang": 1.603, "bond_order": 0.77, "charge": -1.01, "hydrogen_bonds_accepted": 0, "angle_from_the_leaving_atom": 113}, {"atoms": "Si2–O5", "group": "O(Si)", "length_ang": 1.606, "bond_order": 0.77, "charge": -1.0, "hydrogen_bonds_accepted": 0, "angle_from_the_leaving_atom": 112}]}, {"point": "saddle 1", "what": "Between the two ends of its descents, Si2–F9 forms.", "unstable_mode_per_cm": "121i", "that_mode_mostly_changes": ["Si2–F9"], "free_energy_at_25_C_kJ_per_mol": {"ωB97M-V": 27.2, "PBE0-D3(BJ)": 34.1, "r²SCAN-D4": 23.9, "LC-ωPBE-D3(BJ)": 31.4, "ωB97M-V in C-PCM": 35.9}, "energy_without_thermal_terms_by_ωB97M-V_kJ_per_mol": -48.0, "centre": "Si2", "centre's_charge": 1.91, "centre's_neighbours": [{"atoms": "Si2–O7", "group": "O(Si), which leaves", "length_ang": 1.616, "bond_order": 0.76, "charge": -1.0, "hydrogen_bonds_accepted": 0}, {"atoms": "Si2–N1", "group": "NH₃", "length_ang": 1.815, "bond_order": 0.58, "charge": -0.8, "hydrogen_bonds_accepted": 0, "angle_from_the_leaving_atom": 115}, {"atoms": "Si2–O3", "group": "O(Si)", "length_ang": 1.614, "bond_order": 0.77, "charge": -1.0, "hydrogen_bonds_accepted": 0, "angle_from_the_leaving_atom": 120}, {"atoms": "Si2–O5", "group": "O(Si)", "length_ang": 1.645, "bond_order": 0.69, "charge": -1.02, "hydrogen_bonds_accepted": 0, "angle_from_the_leaving_atom": 103}, {"atoms": "Si2–F9", "group": "F", "length_ang": 2.348, "bond_order": 0.16, "charge": -0.67, "hydrogen_bonds_accepted": 2, "angle_from_the_leaving_atom": 80}]}, {"point": "intermediate 1", "what": "an adduct", "molecules": "Si₄H₁₂NO₃F + 3 H₂O", "free_energy_at_25_C_kJ_per_mol": {"ωB97M-V": -28.9, "PBE0-D3(BJ)": -20.4, "r²SCAN-D4": -29.1, "LC-ωPBE-D3(BJ)": -25.1, "ωB97M-V in C-PCM": -16.7}, "energy_without_thermal_terms_by_ωB97M-V_kJ_per_mol": -107.9, "centre": "Si2", "centre's_charge": 1.89, "centre's_neighbours": [{"atoms": "Si2–O7", "group": "O(Si), which leaves", "length_ang": 1.667, "bond_order": 0.68, "charge": -1.0, "hydrogen_bonds_accepted": 1}, {"atoms": "Si2–N1", "group": "NH₃", "length_ang": 1.94, "bond_order": 0.45, "charge": -0.75, "hydrogen_bonds_accepted": 0, "angle_from_the_leaving_atom": 89}, {"atoms": "Si2–O3", "group": "O(Si)", "length_ang": 1.664, "bond_order": 0.68, "charge": -1.01, "hydrogen_bonds_accepted": 1, "angle_from_the_leaving_atom": 119}, {"atoms": "Si2–O5", "group": "O(Si)", "length_ang": 1.651, "bond_order": 0.7, "charge": -1.02, "hydrogen_bonds_accepted": 0, "angle_from_the_leaving_atom": 120}, {"atoms": "Si2–F9", "group": "F", "length_ang": 1.726, "bond_order": 0.48, "charge": -0.61, "hydrogen_bonds_accepted": 0, "angle_from_the_leaving_atom": 92}]}, {"point": "saddle 2", "what": "Between the two ends of its descents, Si2–O12 forms.", "unstable_mode_per_cm": "44i", "that_mode_mostly_changes": ["Si2–O12"], "free_energy_at_25_C_kJ_per_mol": {"ωB97M-V": -6.3, "PBE0-D3(BJ)": 5.5, "r²SCAN-D4": -5.6, "LC-ωPBE-D3(BJ)": -0.8, "ωB97M-V in C-PCM": -0.9}, "energy_without_thermal_terms_by_ωB97M-V_kJ_per_mol": -83.2, "centre": "Si2", "centre's_charge": 1.88, "centre's_neighbours": [{"atoms": "Si2–O7", "group": "O(Si), which leaves", "length_ang": 1.702, "bond_order": 0.62, "charge": -1.0, "hydrogen_bonds_accepted": 1}, {"atoms": "Si2–N1", "group": "NH₃", "length_ang": 1.926, "bond_order": 0.47, "charge": -0.75, "hydrogen_bonds_accepted": 0, "angle_from_the_leaving_atom": 87}, {"atoms": "Si2–O3", "group": "O(Si)", "length_ang": 1.66, "bond_order": 0.67, "charge": -1.02, "hydrogen_bonds_accepted": 0, "angle_from_the_leaving_atom": 106}, {"atoms": "Si2–O5", "group": "O(Si)", "length_ang": 1.704, "bond_order": 0.61, "charge": -1.0, "hydrogen_bonds_accepted": 0, "angle_from_the_leaving_atom": 91}, {"atoms": "Si2–F9", "group": "F", "length_ang": 1.675, "bond_order": 0.55, "charge": -0.61, "hydrogen_bonds_accepted": 0, "angle_from_the_leaving_atom": 149}, {"atoms": "Si2–O12", "group": "OH₂", "length_ang": 2.784, "bond_order": 0.08, "charge": -0.79, "hydrogen_bonds_accepted": 0, "angle_from_the_leaving_atom": 77}]}, {"point": "intermediate 2", "what": "an adduct", "molecules": "Si₄H₁₄NO₄F + 2 H₂O", "free_energy_at_25_C_kJ_per_mol": {"ωB97M-V": -17.3, "PBE0-D3(BJ)": -5.7, "r²SCAN-D4": -19.2, "LC-ωPBE-D3(BJ)": -14.5, "ωB97M-V in C-PCM": -12.7}, "energy_without_thermal_terms_by_ωB97M-V_kJ_per_mol": -103.5, "centre": "Si2", "centre's_charge": 1.84, "centre's_neighbours": [{"atoms": "Si2–O7", "group": "O(Si), which leaves", "length_ang": 1.74, "bond_order": 0.56, "charge": -0.99, "hydrogen_bonds_accepted": 1}, {"atoms": "Si2–N1", "group": "NH₃", "length_ang": 1.96, "bond_order": 0.44, "charge": -0.74, "hydrogen_bonds_accepted": 0, "angle_from_the_leaving_atom": 174}, {"atoms": "Si2–O3", "group": "O(Si)", "length_ang": 1.714, "bond_order": 0.59, "charge": -1.03, "hydrogen_bonds_accepted": 0, "angle_from_the_leaving_atom": 96}, {"atoms": "Si2–O5", "group": "O(Si)", "length_ang": 1.728, "bond_order": 0.57, "charge": -1.03, "hydrogen_bonds_accepted": 0, "angle_from_the_leaving_atom": 94}, {"atoms": "Si2–F9", "group": "F", "length_ang": 1.694, "bond_order": 0.51, "charge": -0.64, "hydrogen_bonds_accepted": 0, "angle_from_the_leaving_atom": 90}, {"atoms": "Si2–O11", "group": "OH₂", "length_ang": 1.956, "bond_order": 0.36, "charge": -0.69, "hydrogen_bonds_accepted": 0, "angle_from_the_leaving_atom": 90}]}, {"point": "saddle 3", "what": "Between the two ends of its descents, H26 moves from O12 to O11, H27 moves from O10 to O3 and H28 moves from O11 to O10.", "unstable_mode_per_cm": "558i", "that_mode_mostly_changes": ["O11–H28", "O10–H28"], "free_energy_at_25_C_kJ_per_mol": {"ωB97M-V": 17.4, "PBE0-D3(BJ)": 21.3, "r²SCAN-D4": 1.8, "LC-ωPBE-D3(BJ)": 16.2, "ωB97M-V in C-PCM": 22.7}, "energy_without_thermal_terms_by_ωB97M-V_kJ_per_mol": -61.0, "centre": "Si2", "centre's_charge": 1.82, "centre's_neighbours": [{"atoms": "Si2–O7", "group": "O(Si), which leaves", "length_ang": 1.747, "bond_order": 0.55, "charge": -1.02, "hydrogen_bonds_accepted": 0}, {"atoms": "Si2–N1", "group": "NH₃", "length_ang": 1.988, "bond_order": 0.42, "charge": -0.75, "hydrogen_bonds_accepted": 0, "angle_from_the_leaving_atom": 89}, {"atoms": "Si2–O3", "group": "O(Si)", "length_ang": 1.793, "bond_order": 0.5, "charge": -0.98, "hydrogen_bonds_accepted": 1, "angle_from_the_leaving_atom": 88}, {"atoms": "Si2–O5", "group": "O(Si)", "length_ang": 1.731, "bond_order": 0.57, "charge": -1.03, "hydrogen_bonds_accepted": 0, "angle_from_the_leaving_atom": 176}, {"atoms": "Si2–F9", "group": "F", "length_ang": 1.736, "bond_order": 0.47, "charge": -0.63, "hydrogen_bonds_accepted": 0, "angle_from_the_leaving_atom": 90}, {"atoms": "Si2–O12", "group": "OH", "length_ang": 1.771, "bond_order": 0.55, "charge": -0.85, "hydrogen_bonds_accepted": 1, "angle_from_the_leaving_atom": 93}], "other_changing_bonds": [{"atoms": "O3–H27", "length_ang": 1.506, "bond_order": 0.19}, {"atoms": "O10–H27", "length_ang": 1.037, "bond_order": 0.64}, {"atoms": "O10–H28", "length_ang": 1.166, "bond_order": 0.46}, {"atoms": "O11–H26", "length_ang": 1.039, "bond_order": 0.64}, {"atoms": "O11–H28", "length_ang": 1.257, "bond_order": 0.38}, {"atoms": "O12–H26", "length_ang": 1.502, "bond_order": 0.2}]}, {"point": "intermediate 3", "what": "an adduct", "molecules": "Si₄H₁₄NO₄F + 2 H₂O", "free_energy_at_25_C_kJ_per_mol": {"ωB97M-V": 4.9, "PBE0-D3(BJ)": 14.7, "r²SCAN-D4": 2.2, "LC-ωPBE-D3(BJ)": 7.2, "ωB97M-V in C-PCM": 5.6}, "energy_without_thermal_terms_by_ωB97M-V_kJ_per_mol": -79.0, "note": "It's the same molecule as intermediate 4, but for its conformer and any protons away from the centre, with a like group named as the one that leaves. So no saddle need be crossed between them.", "centre": "Si2", "centre's_charge": 1.84, "centre's_neighbours": [{"atoms": "Si2–O7", "group": "O(Si), which leaves", "length_ang": 1.718, "bond_order": 0.59, "charge": -1.03, "hydrogen_bonds_accepted": 0}, {"atoms": "Si2–N1", "group": "NH₃", "length_ang": 1.963, "bond_order": 0.44, "charge": -0.74, "hydrogen_bonds_accepted": 0, "angle_from_the_leaving_atom": 88}, {"atoms": "Si2–O3", "group": "OH(Si)", "length_ang": 1.963, "bond_order": 0.35, "charge": -0.83, "hydrogen_bonds_accepted": 0, "angle_from_the_leaving_atom": 172}, {"atoms": "Si2–O5", "group": "O(Si)", "length_ang": 1.728, "bond_order": 0.55, "charge": -1.02, "hydrogen_bonds_accepted": 0, "angle_from_the_leaving_atom": 96}, {"atoms": "Si2–F9", "group": "F", "length_ang": 1.69, "bond_order": 0.51, "charge": -0.64, "hydrogen_bonds_accepted": 0, "angle_from_the_leaving_atom": 96}, {"atoms": "Si2–O12", "group": "OH", "length_ang": 1.737, "bond_order": 0.59, "charge": -0.87, "hydrogen_bonds_accepted": 1, "angle_from_the_leaving_atom": 97}]}, {"point": "intermediate 4", "what": "an adduct", "molecules": "Si₄H₁₄NO₄F + 2 H₂O", "free_energy_at_25_C_kJ_per_mol": {"ωB97M-V": 5.5, "PBE0-D3(BJ)": 15.2, "r²SCAN-D4": 2.6, "LC-ωPBE-D3(BJ)": 7.8, "ωB97M-V in C-PCM": 6.2}, "energy_without_thermal_terms_by_ωB97M-V_kJ_per_mol": -78.8, "note": "It's the same molecule as intermediate 3, but for its conformer and any protons away from the centre, with a like group named as the one that leaves. So no saddle need be crossed between them.", "centre": "Si2", "centre's_charge": 1.84, "centre's_neighbours": [{"atoms": "Si2–O7", "group": "OH(Si), which leaves", "length_ang": 1.96, "bond_order": 0.35, "charge": -0.83, "hydrogen_bonds_accepted": 0}, {"atoms": "Si2–N1", "group": "NH₃", "length_ang": 1.964, "bond_order": 0.44, "charge": -0.74, "hydrogen_bonds_accepted": 0, "angle_from_the_leaving_atom": 85}, {"atoms": "Si2–O3", "group": "O(Si)", "length_ang": 1.728, "bond_order": 0.55, "charge": -1.02, "hydrogen_bonds_accepted": 0, "angle_from_the_leaving_atom": 82}, {"atoms": "Si2–O5", "group": "O(Si)", "length_ang": 1.718, "bond_order": 0.59, "charge": -1.03, "hydrogen_bonds_accepted": 0, "angle_from_the_leaving_atom": 172}, {"atoms": "Si2–F9", "group": "F", "length_ang": 1.69, "bond_order": 0.51, "charge": -0.64, "hydrogen_bonds_accepted": 0, "angle_from_the_leaving_atom": 85}, {"atoms": "Si2–O12", "group": "OH", "length_ang": 1.737, "bond_order": 0.59, "charge": -0.87, "hydrogen_bonds_accepted": 1, "angle_from_the_leaving_atom": 90}]}, {"point": "saddle 4", "what": "Between the two ends of its descents, Si2–O7 breaks.", "unstable_mode_per_cm": "27i", "that_mode_mostly_changes": ["Si2–O7"], "free_energy_at_25_C_kJ_per_mol": {"ωB97M-V": 7.8, "PBE0-D3(BJ)": 16.6, "r²SCAN-D4": 4.1, "LC-ωPBE-D3(BJ)": 13.0, "ωB97M-V in C-PCM": 8.9}, "energy_without_thermal_terms_by_ωB97M-V_kJ_per_mol": -67.5, "centre": "Si2", "centre's_charge": 1.89, "centre's_neighbours": [{"atoms": "Si2–O7", "group": "OH(Si), which leaves", "length_ang": 2.816, "bond_order": 0.07, "charge": -0.91, "hydrogen_bonds_accepted": 0}, {"atoms": "Si2–N1", "group": "NH₃", "length_ang": 1.927, "bond_order": 0.47, "charge": -0.75, "hydrogen_bonds_accepted": 0, "angle_from_the_leaving_atom": 73}, {"atoms": "Si2–O3", "group": "O(Si)", "length_ang": 1.68, "bond_order": 0.63, "charge": -1.03, "hydrogen_bonds_accepted": 0, "angle_from_the_leaving_atom": 77}, {"atoms": "Si2–O5", "group": "O(Si)", "length_ang": 1.661, "bond_order": 0.67, "charge": -1.02, "hydrogen_bonds_accepted": 0, "angle_from_the_leaving_atom": 167}, {"atoms": "Si2–F9", "group": "F", "length_ang": 1.684, "bond_order": 0.54, "charge": -0.61, "hydrogen_bonds_accepted": 0, "angle_from_the_leaving_atom": 73}, {"atoms": "Si2–O12", "group": "OH", "length_ang": 1.714, "bond_order": 0.64, "charge": -0.87, "hydrogen_bonds_accepted": 1, "angle_from_the_leaving_atom": 88}]}, {"point": "the products' complex", "molecules": "Si₃H₁₀NO₃F + SiH₄O + 2 H₂O", "free_energy_at_25_C_kJ_per_mol": {"ωB97M-V": -26.0, "PBE0-D3(BJ)": -21.1, "r²SCAN-D4": -28.8, "LC-ωPBE-D3(BJ)": -23.0, "ωB97M-V in C-PCM": -23.6}, "energy_without_thermal_terms_by_ωB97M-V_kJ_per_mol": -102.5, "centre": "Si2", "centre's_charge": 1.9, "centre's_neighbours": [{"atoms": "Si2–O7", "group": "OH(Si), which leaves", "length_ang": 3.876, "bond_order": 0, "charge": -0.92, "hydrogen_bonds_accepted": 1}, {"atoms": "Si2–N1", "group": "NH₃", "length_ang": 1.932, "bond_order": 0.45, "charge": -0.77, "hydrogen_bonds_accepted": 0}, {"atoms": "Si2–O3", "group": "O(Si)", "length_ang": 1.657, "bond_order": 0.69, "charge": -1.02, "hydrogen_bonds_accepted": 0}, {"atoms": "Si2–O5", "group": "O(Si)", "length_ang": 1.658, "bond_order": 0.68, "charge": -1.02, "hydrogen_bonds_accepted": 0}, {"atoms": "Si2–F9", "group": "F", "length_ang": 1.722, "bond_order": 0.49, "charge": -0.62, "hydrogen_bonds_accepted": 0}, {"atoms": "Si2–O11", "group": "OH", "length_ang": 1.675, "bond_order": 0.69, "charge": -0.87, "hydrogen_bonds_accepted": 1}]}], "another_path": {"mechanism": "associative: the centre takes a new group, and the bond breaks afterwards", "points": ["the reactants' complex", "saddle 1", "intermediate 1", "saddle 2", "intermediate 2", {"point": "saddle 5", "what": "Between the two ends of its descents, H25 moves from O10 to O7, H27 moves from O11 to O10 and H29 moves from O12 to O11.", "unstable_mode_per_cm": "568i", "that_mode_mostly_changes": ["O11–H27", "O10–H27"], "free_energy_at_25_C_kJ_per_mol": {"ωB97M-V": 17.7, "PBE0-D3(BJ)": 21.1, "r²SCAN-D4": 2.0, "LC-ωPBE-D3(BJ)": 16.0, "ωB97M-V in C-PCM": 23.9}, "energy_without_thermal_terms_by_ωB97M-V_kJ_per_mol": -61.3, "centre": "Si2", "centre's_charge": 1.82, "centre's_neighbours": [{"atoms": "Si2–O7", "group": "O(Si), which leaves", "length_ang": 1.793, "bond_order": 0.5, "charge": -0.98, "hydrogen_bonds_accepted": 1}, {"atoms": "Si2–N1", "group": "NH₃", "length_ang": 1.987, "bond_order": 0.42, "charge": -0.75, "hydrogen_bonds_accepted": 0, "angle_from_the_leaving_atom": 87}, {"atoms": "Si2–O3", "group": "O(Si)", "length_ang": 1.731, "bond_order": 0.57, "charge": -1.03, "hydrogen_bonds_accepted": 0, "angle_from_the_leaving_atom": 90}, {"atoms": "Si2–O5", "group": "O(Si)", "length_ang": 1.748, "bond_order": 0.55, "charge": -1.02, "hydrogen_bonds_accepted": 0, "angle_from_the_leaving_atom": 88}, {"atoms": "Si2–F9", "group": "F", "length_ang": 1.737, "bond_order": 0.47, "charge": -0.63, "hydrogen_bonds_accepted": 0, "angle_from_the_leaving_atom": 173}, {"atoms": "Si2–O12", "group": "OH", "length_ang": 1.771, "bond_order": 0.55, "charge": -0.85, "hydrogen_bonds_accepted": 1, "angle_from_the_leaving_atom": 94}], "other_changing_bonds": [{"atoms": "O7–H25", "length_ang": 1.507, "bond_order": 0.19}, {"atoms": "O10–H25", "length_ang": 1.038, "bond_order": 0.64}, {"atoms": "O10–H27", "length_ang": 1.166, "bond_order": 0.46}, {"atoms": "O11–H27", "length_ang": 1.26, "bond_order": 0.38}, {"atoms": "O11–H29", "length_ang": 1.04, "bond_order": 0.63}, {"atoms": "O12–H29", "length_ang": 1.494, "bond_order": 0.21}]}, "intermediate 4", "saddle 4", "the products' complex"]}, "net_reaction": {"about": "That bond's reaction with the neutral reagent, between separate molecules in the continuum with no explicit water, each at 1 mol/L but for water, which is pure. Against eight measured equilibria, ωB97M-V's net reactions are 28 kJ/mol (109%) too favourable for the four in which HF replaces a borate's OH, and 6 (47%) off on average for the rest. Against the NBS tables (Wagman et al., J. Phys. Chem. Ref. Data 11, Suppl. 2, 1982), ωB97M-V in SMD hydrates a lone HF 14 kJ/mol (43%) too weakly, and a water 4 kJ/mol (16%) too strongly, which by itself makes the side with HF too high.", "smiles": "F + N[Si](O[SiH3])(O[SiH3])O[SiH3] >> N[Si](F)(O[SiH3])O[SiH3] + O[SiH3]", "free_energy_at_25_C_kJ_per_mol": {"ωB97M-V": -33.0, "PBE0-D3(BJ)": -30.6, "r²SCAN-D4": -36.1, "LC-ωPBE-D3(BJ)": -28.5, "CCSD(T)": -32.5, "ωB97M-V in C-PCM": -30.9}, "energy_without_thermal_terms_by_ωB97M-V_kJ_per_mol": -24.6}, "other_saddles_or_held_points": {"about": "These are the structures' own B3LYP-D4 energies, with no thermal terms, above the reactants' complex. None is on the paths above.", "list": [{"between": ["the reactants' complex", "an adduct"], "is_a_saddle": true, "energy_kJ_per_mol": 21.5, "changing_bonds_ang": ["Si–O 2.44", "F–H 1.47", "O–H 1.02"]}, {"between": ["the products' complex", "an adduct"], "is_a_saddle": true, "energy_kJ_per_mol": 29.8, "changing_bonds_ang": ["Si–O 2.14"]}, {"between": ["an adduct", "an adduct"], "is_a_saddle": true, "energy_kJ_per_mol": 32.7, "changing_bonds_ang": ["O–H 1.20", "O–H 1.22"]}, {"between": ["intermediate 1", "an adduct"], "is_a_saddle": true, "energy_kJ_per_mol": 35.6, "changing_bonds_ang": ["N–H 1.64", "O–H 1.03", "O–H 1.29", "O–H 1.14"]}, {"between": ["an adduct", "an adduct"], "is_a_saddle": true, "energy_kJ_per_mol": 36.1, "changing_bonds_ang": ["O–H 1.26", "O–H 1.16"]}, {"between": ["an adduct", "an adduct"], "is_a_saddle": true, "energy_kJ_per_mol": 38.4, "changing_bonds_ang": ["Si–F 2.19", "F–H 1.19", "O–H 1.16"]}, {"between": ["intermediate 4", "an adduct"], "is_a_saddle": true, "energy_kJ_per_mol": 39.7, "changing_bonds_ang": ["Si–F 2.18", "F–H 1.20", "O–H 1.56", "O–H 1.16", "O–H 1.02"]}, {"between": ["intermediate 2", "an adduct"], "is_a_saddle": true, "energy_kJ_per_mol": 39.9, "changing_bonds_ang": ["Si–F 2.19", "F–H 1.14", "O–H 1.21"]}]}, "starts_in_the_search": 10519, "doubts": ["Some of these results are doubtful; see the notes after them."], "series": ["Si(OSiH₃)₂R–OSiH₃, in which what changes is the group R on the centre", "Si(OSiH₃)₂(NH₂)–OSiH₃ with each etchant"], "structures_ang": {"the separate cluster": ["N -1.859 1.990 -0.010", "Si -0.806 0.667 -0.055", "O -1.361 -0.461 0.980", "Si -1.011 -1.556 2.158", "O -0.791 0.082 -1.576", "Si 0.101 -0.575 -2.793", "O 0.738 1.011 0.362", "Si 2.289 0.527 0.618", "H -1.778 2.722 -0.713", "H -2.137 2.381 0.888", "H 0.381 -1.358 2.633", "H -1.159 -2.925 1.611", "H -1.956 -1.360 3.281", "H -0.279 0.084 -4.063", "H 1.546 -0.365 -2.529", "H -0.181 -2.028 -2.878", "H 2.664 0.830 2.019", "H 2.416 -0.931 0.375", "H 3.183 1.264 -0.306"], "the reactants' complex": ["N 0.133 1.551 -0.623", "Si -0.669 0.410 0.494", "O -2.245 0.545 0.235", "Si -3.814 0.734 0.726", "O -0.110 -1.044 0.105", "Si -0.247 -2.468 -0.730", "O -0.249 0.843 1.976", "Si 0.380 0.596 3.487", "F 2.667 1.054 -0.622", "O 2.332 -0.343 -2.795", "O 3.046 -0.662 1.318", "O -0.205 0.568 -3.252", "H -0.094 2.535 -0.441", "H -0.124 1.335 -1.616", "H -3.835 1.113 2.157", "H -4.428 1.797 -0.100", "H -4.525 -0.548 0.525", "H -1.150 -2.274 -1.888", "H -0.795 -3.498 0.180", "H 1.105 -2.853 -1.189", "H 0.717 -0.836 3.653", "H 1.586 1.437 3.638", "H -0.648 0.996 4.474", "H 2.517 0.153 -1.949", "H 2.420 -1.281 -2.568", "H 1.206 1.433 -0.583", "H 2.904 -0.013 0.578", "H 2.281 -1.254 1.271", "H -0.842 -0.161 -3.294", "H 0.683 0.135 -3.167"], "saddle 1": ["N -1.279 -0.948 0.428", "Si 0.328 -0.934 -0.417", "O 1.561 -1.390 0.518", "Si 2.692 -0.764 1.554", "O 0.080 -2.243 -1.381", "Si 0.031 -2.610 -2.986", "O 0.517 0.262 -1.487", "Si 0.964 1.849 -1.634", "F 0.450 0.903 1.040", "O -1.390 2.756 1.274", "O -2.898 1.187 -0.382", "O -0.776 -0.038 3.168", "H -1.208 -0.804 1.454", "H -1.774 -1.833 0.268", "H 2.120 -0.517 2.895", "H 3.312 0.460 1.005", "H 3.732 -1.815 1.673", "H 1.326 -2.284 -3.632", "H -0.232 -4.062 -3.103", "H -1.054 -1.852 -3.657", "H 1.196 2.055 -3.084", "H -0.119 2.752 -1.197", "H 2.219 2.130 -0.906", "H -0.648 2.097 1.211", "H -2.436 1.856 0.185", "H -1.711 2.687 2.186", "H -1.906 -0.177 0.072", "H -2.725 1.468 -1.293", "H -0.173 0.411 2.525", "H -0.198 -0.602 3.703"], "intermediate 1": ["N 0.778 -1.217 0.854", "Si -0.719 -0.436 -0.102", "O -1.094 0.400 1.287", "Si -2.481 1.170 1.778", "O -1.280 -1.971 -0.338", "Si -2.584 -2.646 -1.094", "O 0.357 0.243 -1.178", "Si 0.079 1.308 -2.429", "F -2.062 0.250 -0.940", "O 3.153 -0.289 -1.076", "O 3.509 0.841 1.405", "O 1.148 2.180 2.025", "H 1.448 -0.524 1.202", "H 0.452 -1.746 1.668", "H -2.693 2.422 1.016", "H -3.652 0.277 1.624", "H -2.288 1.497 3.210", "H -3.851 -2.191 -0.475", "H -2.589 -2.313 -2.539", "H -2.459 -4.113 -0.932", "H 1.418 1.635 -2.972", "H -0.569 2.545 -1.938", "H -0.739 0.683 -3.492", "H 0.428 1.559 1.821", "H 1.307 -1.875 0.273", "H 3.459 0.423 0.511", "H 3.586 0.193 -1.796", "H 3.770 0.127 2.006", "H 2.196 -0.116 -1.192", "H 1.972 1.683 1.816"], "saddle 2": ["N 1.293 -1.929 0.064", "Si 0.956 -0.062 0.396", "O 2.415 0.410 -0.241", "Si 3.133 1.861 -0.514", "O 0.312 1.434 0.897", "Si -0.001 2.203 2.305", "O -0.140 -0.126 -0.904", "Si -1.234 1.055 -1.305", "F 1.329 -0.455 1.981", "O -1.048 -2.444 -2.151", "O -3.131 -2.173 -0.368", "O -1.257 -1.333 1.510", "H 2.130 -2.253 0.556", "H 1.423 -2.140 -0.929", "H 2.340 2.679 -1.465", "H 4.468 1.593 -1.101", "H 3.303 2.623 0.748", "H -0.950 1.427 3.145", "H 1.236 2.447 3.091", "H -0.619 3.511 1.975", "H -0.582 2.340 -1.646", "H -2.268 1.265 -0.267", "H -1.912 0.547 -2.526", "H 0.511 -2.503 0.398", "H -1.982 -1.548 0.879", "H -0.635 -1.618 -1.809", "H -2.483 -2.311 -1.100", "H -1.217 -2.272 -3.090", "H -3.734 -1.488 -0.692", "H -1.656 -0.740 2.162"], "intermediate 2": ["N -0.306 2.682 -0.261", "Si -0.014 0.765 0.024", "O -0.533 0.972 1.644", "Si -0.361 0.044 2.975", "O -1.579 0.461 -0.645", "Si -3.091 0.578 -0.042", "O 0.380 -0.925 0.158", "Si -0.450 -2.244 -0.353", "F 1.601 1.175 0.329", "O 3.071 -1.431 0.240", "O 0.577 0.763 -1.841", "O 2.914 -0.332 -2.250", "H -1.219 2.990 0.086", "H 0.399 3.239 0.230", "H -1.083 -1.250 2.866", "H 1.066 -0.249 3.274", "H -0.932 0.792 4.126", "H -3.314 -0.286 1.144", "H -3.403 1.982 0.346", "H -4.040 0.163 -1.106", "H -1.775 -2.385 0.299", "H 0.370 -3.431 0.003", "H -0.646 -2.240 -1.826", "H 3.084 -0.816 -1.401", "H 3.151 -2.395 0.297", "H 1.473 0.325 -2.025", "H 2.104 -1.244 0.334", "H -0.075 0.367 -2.441", "H 2.890 -1.015 -2.937", "H -0.259 2.946 -1.249"], "saddle 3": ["N 1.179 -1.901 -0.304", "Si 0.340 -0.105 -0.448", "O 0.018 -0.220 1.313", "Si 1.054 0.258 2.502", "O -1.158 -0.911 -0.769", "Si -1.977 -1.227 -2.135", "O 1.883 0.617 -0.061", "Si 3.209 1.026 -0.906", "F 0.775 -0.161 -2.128", "O -2.447 -0.133 1.891", "O -2.819 1.612 0.263", "O -0.448 1.471 -0.625", "H 2.076 -1.889 0.187", "H 1.350 -2.310 -1.226", "H 2.321 -0.514 2.514", "H 1.351 1.711 2.493", "H 0.346 -0.035 3.779", "H -3.314 -1.761 -1.757", "H -1.308 -2.257 -2.977", "H -2.195 -0.022 -2.980", "H 4.208 1.583 0.044", "H 2.936 2.062 -1.939", "H 3.831 -0.145 -1.584", "H 0.568 -2.547 0.202", "H -2.912 -0.946 1.630", "H -1.856 1.631 -0.128", "H -1.441 -0.275 1.682", "H -2.722 0.714 1.138", "H -2.971 2.471 0.688", "H 0.125 2.202 -0.356"], "intermediate 3": ["N 2.034 0.004 -1.164", "Si 0.502 0.285 0.031", "O 0.001 -1.546 -0.470", "Si -1.124 -1.869 -1.688", "O -0.478 0.661 -1.341", "Si -0.842 2.016 -2.171", "O 1.084 1.880 0.290", "Si 0.796 2.973 1.465", "F 1.460 -0.450 1.214", "O 0.139 -3.331 1.373", "O -1.024 -1.561 3.031", "O -0.809 0.347 1.169", "H 2.908 0.239 -0.686", "H 2.122 -0.965 -1.481", "H -0.578 -1.517 -3.012", "H -2.439 -1.251 -1.432", "H -1.282 -3.344 -1.618", "H -1.805 1.646 -3.239", "H -1.469 3.050 -1.307", "H 0.364 2.608 -2.810", "H 1.086 2.434 2.821", "H 1.689 4.138 1.230", "H -0.607 3.466 1.457", "H 1.990 0.588 -2.003", "H 1.036 -3.526 1.684", "H -0.995 -0.825 2.356", "H 0.134 -2.267 0.245", "H -0.281 -2.781 2.090", "H -1.965 -1.724 3.194", "H -1.648 0.618 0.771"], "intermediate 4": ["N -0.994 0.317 -2.086", "Si -0.249 0.434 -0.273", "O 1.292 -0.045 -0.891", "Si 2.579 0.737 -1.518", "O -0.039 2.118 -0.541", "Si 0.150 3.377 0.479", "O -0.520 -1.507 -0.232", "Si 0.719 -2.597 -0.593", "F -1.857 0.533 0.236", "O -2.319 -2.397 1.368", "O -1.351 -0.704 3.219", "O 0.249 0.414 1.391", "H -0.293 0.485 -2.813", "H -1.728 1.019 -2.216", "H 3.619 -0.278 -1.822", "H 2.229 1.442 -2.779", "H 3.149 1.728 -0.570", "H 1.437 3.323 1.220", "H 0.142 4.623 -0.332", "H -0.952 3.466 1.475", "H 1.892 -2.443 0.288", "H 0.097 -3.917 -0.313", "H 1.071 -2.537 -2.024", "H -1.416 -0.593 -2.286", "H -1.292 -1.851 0.348", "H -3.227 -2.145 1.139", "H -2.067 -1.823 2.143", "H -0.799 -1.124 3.896", "H -0.711 -0.279 2.580", "H 1.189 0.222 1.506"], "saddle 4": ["N -1.982 0.908 -1.172", "Si -0.347 0.998 -0.157", "O 0.248 -0.156 -1.223", "Si 1.529 -0.448 -2.188", "O 0.116 2.473 -0.764", "Si 1.341 3.535 -0.515", "O -1.694 -1.347 0.627", "Si -2.247 -1.321 2.185", "F -1.374 1.429 1.105", "O 0.055 -3.300 0.110", "O 2.084 -1.786 1.064", "O 0.874 0.621 0.985", "H -2.458 0.029 -0.939", "H -1.810 0.905 -2.180", "H 1.371 0.263 -3.484", "H 1.602 -1.906 -2.454", "H 2.802 -0.002 -1.569", "H 1.403 3.954 0.908", "H 1.087 4.724 -1.363", "H 2.646 2.938 -0.895", "H -1.213 -0.842 3.137", "H -2.656 -2.688 2.603", "H -3.423 -0.425 2.230", "H -2.630 1.673 -0.964", "H 0.213 -3.446 -0.835", "H 1.652 -0.891 1.079", "H -1.069 -2.083 0.374", "H 0.859 -2.817 0.437", "H 2.297 -1.984 1.988", "H 0.725 0.992 1.866"], "the products' complex": ["N 1.247 0.370 0.770", "Si -0.428 1.109 0.157", "O 0.111 2.618 0.582", "Si -0.530 4.136 0.560", "O -1.184 0.195 1.316", "Si -2.734 0.014 1.843", "O 0.898 -2.522 0.433", "Si -0.645 -3.091 0.273", "F -1.923 1.721 -0.439", "O 2.375 -0.151 -2.465", "O -0.047 0.474 -1.345", "O 2.561 -2.727 -1.628", "H 1.423 0.614 1.748", "H 1.232 -0.662 0.709", "H 0.487 5.043 1.142", "H -0.830 4.573 -0.826", "H -1.767 4.206 1.376", "H -2.689 -0.860 3.039", "H -3.323 1.322 2.223", "H -3.580 -0.625 0.807", "H -1.294 -2.965 1.597", "H -0.635 -4.519 -0.139", "H -1.419 -2.322 -0.734", "H 2.558 -1.799 -1.982", "H 2.300 -0.041 -3.425", "H 3.476 -2.899 -1.362", "H 1.533 -2.642 -0.332", "H -0.719 0.625 -2.026", "H 1.492 0.106 -2.104", "H 2.054 0.700 0.233"], "saddle 5": ["N -1.791 -1.339 -0.191", "Si -0.480 0.153 -0.226", "O 0.435 -0.772 -1.367", "Si 0.570 -0.712 -2.983", "O -1.443 0.988 0.970", "Si -2.735 1.972 0.922", "O 0.363 -0.683 1.119", "Si 0.031 -0.488 2.721", "F -1.453 0.828 -1.495", "O 2.753 -1.322 0.564", "O 3.146 0.848 -0.422", "O 0.697 1.474 -0.317", "H -1.314 -2.243 -0.194", "H -2.402 -1.320 -1.012", "H -0.667 -1.165 -3.679", "H 0.906 0.645 -3.492", "H 1.669 -1.630 -3.388", "H -3.090 2.339 2.319", "H -2.472 3.232 0.174", "H -3.924 1.317 0.309", "H 0.984 -1.385 3.432", "H 0.271 0.887 3.223", "H -1.340 -0.922 3.086", "H -2.398 -1.322 0.632", "H 1.750 -1.165 0.781", "H 2.794 -2.034 -0.096", "H 3.036 -0.317 0.045", "H 3.426 0.806 -1.351", "H 2.155 1.163 -0.419", "H 0.523 2.166 0.334"]}, "notes_on_the_results": {"doubts": ["For saddle 4: the surface is so flat that the vibrations don't confirm it as a saddle."]}, "run_times": ["search by a learned potential (OrbMol-v2) plus a model of solvation (30 atoms): 1,082 s on 32 vCPUs (AMD EPYC).", "convergence of saddles, with the descents to their ends, by B3LYP-D4 in C-PCM water, in PySCF, 14 runs (30 atoms): 310 to 1,295 s each on 16 vCPUs (AMD EPYC, Intel Xeon).", "relaxation of the lowest candidates by B3LYP-D4 in C-PCM water, in PySCF, 6 runs (30 atoms): 421 to 743 s each on 16 vCPUs (AMD EPYC, Intel Xeon).", "vibrations by B3LYP-D4 in C-PCM water, in PySCF, 11 runs (30 atoms): 607 to 1,127 s each on 32 vCPUs (AMD EPYC, Intel Xeon).", "def2-TZVPD single points in PySCF, in four functionals in SMD water, and in ωB97M-V also in C-PCM and a vacuum, 18 runs (30 atoms): 559 to 809 s each on 8 vCPUs (AMD EPYC, Intel Xeon).", "search by a learned potential (OrbMol-v2) plus a model of solvation, 3 runs (11 to 19 atoms): 150 to 238 s each on 16 vCPUs (AMD EPYC).", "relaxation of the lowest candidates by B3LYP-D4 in C-PCM water, in PySCF (19 atoms): 210 s on 8 vCPUs (AMD EPYC).", "vibrations by B3LYP-D4 in C-PCM water, in PySCF, 2 runs (15 to 19 atoms): 123 to 356 s each on 16 vCPUs (AMD EPYC).", "relaxation of the lowest candidates by B3LYP-D4 in C-PCM water, in PySCF, 4 runs (2 to 15 atoms): 12 to 225 s each on 4 vCPUs (AMD EPYC).", "vibrations by B3LYP-D4 in C-PCM water, in PySCF, 3 runs (2 to 11 atoms): 7 to 113 s each on 4 vCPUs (AMD EPYC).", "search by a learned potential (OrbMol-v2) plus a model of solvation, 2 runs (2 to 6 atoms): 11 to 18 s each on 4 vCPUs (AMD EPYC).", "def2-TZVPD single points in PySCF, in four functionals in SMD water, and in ωB97M-V also in C-PCM and a vacuum, 5 runs (2 to 19 atoms): 11 to 318 s each on 4 vCPUs (AMD EPYC)."]}